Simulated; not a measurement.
{"series": "Core levels after a step on hydroxylated rutile SnO₂(110), with 4.7 terminal OH and 4.7 bridging OH per nm²: MCl₄ binds at O–H and loses Cl as HCl", "what_changes": "the central atom M", "about": "These values are gathered from the members' own records, and the series may have further members that aren't given here. A pair of members is compared in the methods that have both. The methods disagree on it if two put it in opposite orders, each by more than any stated margin, and it's otherwise too close to tell if one is within that margin. Signs are counted likewise. A percentage is null where the mean size is within the margin. Agreement between methods doesn't show that they're right.", "quantities": [{"quantity": "Cl 2p3/2 binding energy from the clean face's vacuum level, in eV", "methods_and_checks": ["Plane-wave PAW DFT in VASP 6.6.1, as the difference of total energies with and without a core hole, corrected on a surface for the hole's periodic images. Each functional takes the same structure, which r²SCAN+rVV10 in our DFT code relaxed, mostly from a learned potential's proposal. Each element's binding energies are tied to one measured line, so the functionals' agreement on their size shows little, and it's their changes between members that test them. The runs have a frozen core, and on our test molecules r²SCAN's 2p shifts of Al, Si, P and S were on average 6 to 7% larger than all-electron PySCF's, by up to 0.6 eV, and some metals' were off by as large a share or more. A small shift whose initial- and final-state parts nearly cancel can be off by a larger one. A member with unlike atoms of an element gives the sort that its note names. Unless the quantity names an element, that atom can be of another element from one member to the next, as the one that binds comes first. Outside metals each face has its own zero, its vacuum level, so a change of binding energy between faces includes that of their potentials, and spectra wouldn't show it as it stands. Members can differ in their site and coverage, and their own records have the known errors."], "members": [{"member": "Hf", "note": "2p3/2 of Cl in Cl3Hf, bonded to Hf; its sort is unchecked against measurements", "r²SCAN": 203.79, "HSE06": 203.83, "PBEsol": 203.76}, {"member": "Ti", "note": "2p3/2 of Cl in Cl3Ti, bonded to Ti; the mean of 2 at 203.23 and 1 at 203.75 in r²SCAN; its sort is unchecked against measurements", "r²SCAN": 203.4, "HSE06": 203.46, "PBEsol": 203.36}], "agreement": {"margin": 0.1, "all methods": {"on_each_member's_sign": {"agree": 2, "disagree": 0}, "on_each_pair's_order": {"agree": 1, "disagree": 0}}, "HSE06 against r²SCAN": {"on_each_member's_sign": {"agree": 2, "disagree": 0}, "on_each_pair's_order": {"agree": 1, "disagree": 0}, "mean_difference": 0.05, "mean_absolute_difference_as_percent_of_the_mean_size": 0.0, "mean_absolute_difference_in_changes_between_members_as_percent_of_their_mean_size": 5.1}, "PBEsol against r²SCAN": {"on_each_member's_sign": {"agree": 2, "disagree": 0}, "on_each_pair's_order": {"agree": 1, "disagree": 0}, "mean_difference": -0.035, "mean_absolute_difference_as_percent_of_the_mean_size": 0.0, "mean_absolute_difference_in_changes_between_members_as_percent_of_their_mean_size": 2.6}}}, {"quantity": "shift from the substrate's own line, of a surface atom that the species has changed, in eV", "methods_and_checks": ["Plane-wave PAW DFT in VASP 6.6.1, as the difference of total energies with and without a core hole, corrected on a surface for the hole's periodic images. Each functional takes the same structure, which r²SCAN+rVV10 in our DFT code relaxed, mostly from a learned potential's proposal. Each element's binding energies are tied to one measured line, so the functionals' agreement on their size shows little, and it's their changes between members that test them. The runs have a frozen core, and on our test molecules r²SCAN's 2p shifts of Al, Si, P and S were on average 6 to 7% larger than all-electron PySCF's, by up to 0.6 eV, and some metals' were off by as large a share or more. A small shift whose initial- and final-state parts nearly cancel can be off by a larger one. A member with unlike atoms of an element gives the sort that its note names. Unless the quantity names an element, that atom can be of another element from one member to the next, as the one that binds comes first. Outside metals each face has its own zero, its vacuum level, so a change of binding energy between faces includes that of their potentials, and spectra wouldn't show it as it stands. Members can differ in their site and coverage, and their own records have the known errors."], "members": [{"member": "Hf", "note": "1s of surface O bonded to Sn, and to Hf of the species; its sort is unchecked against measurements", "r²SCAN": -0.8, "HSE06": -0.84, "PBEsol": -0.72}, {"member": "Ti", "note": "1s of surface O bonded to Sn, and to Ti of the species; its sort is unchecked against measurements", "r²SCAN": -0.34, "HSE06": -0.37, "PBEsol": -0.3}], "agreement": {"margin": 0.1, "all methods": {"on_each_member's_sign": {"agree": 2, "disagree": 0}, "on_each_pair's_order": {"agree": 1, "disagree": 0}}, "HSE06 against r²SCAN": {"on_each_member's_sign": {"agree": 2, "disagree": 0}, "on_each_pair's_order": {"agree": 1, "disagree": 0}, "mean_difference": -0.035, "mean_absolute_difference_as_percent_of_the_mean_size": 6.1, "mean_absolute_difference_in_changes_between_members_as_percent_of_their_mean_size": 2.2}, "PBEsol against r²SCAN": {"on_each_member's_sign": {"agree": 2, "disagree": 0}, "on_each_pair's_order": {"agree": 1, "disagree": 0}, "mean_difference": 0.06, "mean_absolute_difference_as_percent_of_the_mean_size": 10.5, "mean_absolute_difference_in_changes_between_members_as_percent_of_their_mean_size": 8.7}}}]}